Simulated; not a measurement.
{"formula": "Y2Ni5Zn12", "space_group": "R-3m", "property": "plasma frequency and Fermi velocity", "method": {"name": "r²SCAN", "program": "The DFT code and BoltzTraP2 26.3.1", "known_error": "In our tests on 28 metals, its plasma frequencies missed the measured ones by 13% in the median and were mostly too high, most of all in the magnets Fe and FeSn, at 1.7 and 2.6 times the measured."}, "notes": ["BoltzTraP2 interpolated the bands from 1794 irreducible k-points. The sums over the Fermi surface are at 300 K, without spin–orbit coupling. The plasma frequency is Drude's, unscreened. All electrons are taken to have one mean free path λ, which isn't calculated. Correlations that make electrons heavier are left out."], "values": {"plasma_frequency_eV": 3.33, "rms_fermi_velocity_1e5_m_per_s": 3.46, "resistivity_times_mean_free_path_1e-16_ohm_m2": 16.4, "lowest_plasma_frequency_eV": 3.05, "highest_plasma_frequency_eV": 3.83, "resistivity_times_mean_free_path_along_best_axis_1e-16_ohm_m2": 12.5, "resistivity_times_mean_free_path_along_worst_axis_1e-16_ohm_m2": 19.3}, "structure": {"cell": {"a": 8.695, "c": 12.5}, "sites": [["Y", "6c", 0, 0, 0.3305], ["Ni", "6c", 0, 0, 0.1011], ["Ni", "9d", 0.5, 0, 0.5], ["Zn", "18f", 0.2851, 0, 0], ["Zn", "18h", 0.1618, 0.8382, 0.1819]], "relaxed_in": "r²SCAN", "starting_structure": "a calculated one from the Alexandria database"}, "ground_state": {"method": "r²SCAN", "program": "dft", "energy_above_hull_meV_per_atom": 34, "magnetic_order": "none"}, "notes_on_the_results": {"notes": ["The plasma frequency is 3.05 eV in the ab plane and 3.83 along c, with a root mean square of 3.33. On their own k-mesh, these sums have 0.51 states per eV and atom at the Fermi level.", "The resistivity times λ is 19.3 × 10⁻¹⁶ Ω m² in the ab plane and 12.5 along c, with a harmonic mean of 16.4."]}, "run_times": {"this_property": ["r²SCAN single point with band energies, 10 runs (19 atoms, 175 k-points): from 12 s (bands at 44 k-points) to 2.9 min (bands at 897 k-points) on 16 vCPUs (Intel Xeon), summing to 10 min.", "BoltzTraP2, band interpolation and Boltzmann transport, 5 runs (19 atoms, 8 bands): from 3 s (44 irreducible k-points) to 16 s (1,794 irreducible k-points) on 4 vCPUs (AMD EPYC), summing to 30 s.", "Together these used 2.8 vCPU-hours."]}}